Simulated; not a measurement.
{"film": "amorphous silicon oxycarbide with 9% C and no H", "gas": "Xe", "method": "Plane-wave PAW DFT in VASP 6.6.1, at Γ, in fixed periodic cells with one neutral molecule or atom of the gas. The learned potential PET-MAD-S 1.6, with D3, proposed the sites and paths, and chose the optimiser's steps. Any structure here was then relaxed on r²SCAN+rVV10's own forces, with a cutoff of 400 eV and VASP's standard PAW datasets for most non-metals. Those settings also gave the vibrations, and leave multiple bonds such as N₂'s about 1% too long. Energies are single points at those structures, with more accurate datasets and a cutoff of 600 eV, in r²SCAN+rVV10, rev-vdW-DF2, PBE0-D3(BJ) and r²SCAN. The last lacks long-range dispersion, and any of them may prefer another site or path than the first's. Spin is assumed to be absent. Energies have no zero-point or thermal term, unless they say so.", "cells": "The film is modelled by 5 periodic cells, with no surface, which were chosen from 12 for a low energy and a wide gap. Each was built from chosen groups, with no dangling bond, by Wooten, Winer and Weaire's bond switching on our own rough springs, at a chosen 2.3 g/cm³, so its chemistry is assumed, and a deposited film has more defects. The learned potential PET-MAD-S 1.6 then relaxed each, with or without a brief anneal, and kept whichever of 50 or more local disturbances lowered it, and r²SCAN+rVV10 relaxed it to zero stress. This case tried 5 of them, with their atoms relaxed again in VASP.", "check_against_measurements": "This case has no verdict of its own. r²SCAN+rVV10's medians, with zero-point energy, were compared with measurements by marks that were set beforehand. Plain, melt-quenched amorphous SiO₂ passes, against silica glass. For He, Ne, H₂, O₂, Ar and N₂ the barriers to diffusion are off by 0.11 eV (14%) on average, and the permeabilities, at 200 to 1,000 °C, by a factor of 5. With Kr too, the permeabilities' activation energies are off by 0.16 eV (19%). Ar's barriers are too high, and O₂'s and N₂'s too low. SiO₂ of ordinary density that was built by bond switching is too open: its permeabilities are about 30 times too high, and their activation energies just miss their mark of 25%. A looser set of four barriers to diffusion, whose real films may differ from these cells, is off by 44%, and misses its mark of 35%. He's in amorphous ZrSiO₄ is within 1%, and water's is too low by under 10% in SiO₂ and by about a quarter in porous SiCOH, but H₂'s in hydrogenated carbon is six times too high. Against membranes that probably have pores or defects, with no mark, the activation energies of He and H₂ in SiC:H are six to eight times too high, and in the most methylated SiCOH, He's is about 20% too high and CO₂'s a third of the measured one. So a deposited film may pass a gas far more easily than these cells do.", "known_errors": "These are of the barrier to permeation in r²SCAN+rVV10, with percentages of the values' mean size. A case's cells scatter by 0.42 eV (37%) on average, as a standard deviation, so a median of five is itself rough. In cells of 22 films, nearly all of light elements, eight k-points or single points in a second code (our DFT code) each moved it by under 0.01 eV (under 1%) on average. Relaxing at the final settings moved it by 0.02 eV (1%), mostly through one cell that fell by a fifth. In the learned potential, eight copies of the cell with one molecule lowered it by 0.04 eV (3%) on average, and by up to 0.12 eV, in the 20 that converged. A harder search from another seed gave the same value, to 0.03 eV, in 24 of 28 cells, a lower one in two, a higher one in one, and no path in one. ", "film_alone": {"atoms_in_a_cell": {"Si": 42, "C": 10, "O": 64}, "density_g_per_cm3": 2.39, "median_gap_at_Γ_eV": {"r²SCAN+rVV10": 5.06, "rev-vdW-DF2": 4.44, "PBE0-D3(BJ)": 6.71, "r²SCAN": 5.12}}, "definitions": "A cell's path is the lowest that was found on which the gas can go on without end, in any one direction, through the periodic film. A window is a narrow place between two voids, and a top is a maximum of the energy along a path. The barrier to permeation is the highest top's energy minus the free gas's, and is negative where the whole path lies below that. The barrier to diffusion is that top's energy minus the cell's lowest site's, for a gas that has come to equilibrium among the sites. The gas has to stay whole, with no new covalent bond, though it may bind to a metal's ion, and H₂O, NH₃, HF and H₂ to any cation. Nothing here includes pinholes, cracks, grain boundaries, pores wider than a cell or transport after a reaction, any of which can carry far more in a real film. The potential searched the windows, dropping any hop in which the gas reacts, and it alone shows that a path joins up. DFT converged those of its tops that could be the highest, and their rivals, and then relaxed to both sides of the highest. A ring is a loop of the film's bonds at that top. The gas is followed in straight lines from the top to the minima on both sides, and may cross the smallest ring well before or after the top, which counts only if that ring is still whole. A larger ring is also named if one was found around the gas at the top. A top's lowest vibration is taken for the one along the path, and is left out. The gas's vibrations are harmonic, with the film held. One whose force constant is negative or under 0.05 eV/Å² is listed as soft, and is raised to that wherever it's used. The film's strain energy is that of its atoms as they stand, with the gas taken away, minus the relaxed film's. Two of the film's atoms count as bonded up to 0.33 Å beyond their covalent radii's sum, but not a metal to a metal, Si or Ge, nor two cations that only share an edge. A bond is listed as broken or made only if their distance also changes by more than 0.5 Å.", "cells_with_a_value": 5, "median_barrier_to_permeation_eV": {"r²SCAN+rVV10": 2.05, "rev-vdW-DF2": 2.15, "PBE0-D3(BJ)": 1.89, "r²SCAN": 2.42}, "methods_with_dispersion_agree_on_that": {"on_the_sign": true, "spread_eV": 0.26, "as_a_percent_of_r²SCAN+rVV10's": 13}, "median_barrier_to_diffusion_eV": {"r²SCAN+rVV10": 2.47, "rev-vdW-DF2": 2.55, "PBE0-D3(BJ)": 2.36, "r²SCAN": 2.49}, "r²SCAN+rVV10's_medians_with_the_gas's_zero-point_energy_eV": {"permeation": 2.07, "diffusion": 2.48}, "rough_permeability": {"about": "By transition-state theory at each cell's highest top alone: (kT/h) × (q_top/q_gas) × exp(−E/kT) × L²/(3V) ÷ RT. E is the barrier to permeation with no zero-point energy, L the path's repeat and V the cell's volume. q_top is the partition function of the gas's vibrations there, less the lowest, and q_gas the free ideal gas's in a unit volume, both from the bottoms of their wells. Every method takes r²SCAN+rVV10's vibrations. For a dilute gas, the flux through a film is this times the difference in pressure, divided by the thickness. It leaves out other paths and tops, tunnelling, the film's own motion and any change in the film on heating. It's therefore uncertain by a power of ten at best, and by many where the barrier is high, the film is cold or the cells differ. At 25 °C the median cell's lowest site would be half full at about 1e3 Pa, above which the gas isn't dilute and this may not hold.", "median_log10_of_mol_per_m_s_Pa": {"25 °C": {"r²SCAN+rVV10": -49.4, "rev-vdW-DF2": -51.0, "PBE0-D3(BJ)": -46.7, "r²SCAN": -55.6}, "200 °C": {"r²SCAN+rVV10": -36.5, "rev-vdW-DF2": -37.5, "PBE0-D3(BJ)": -34.8, "r²SCAN": -40.4}, "400 °C": {"r²SCAN+rVV10": -29.9, "rev-vdW-DF2": -30.6, "PBE0-D3(BJ)": -28.7, "r²SCAN": -32.6}, "900 °C": {"r²SCAN+rVV10": -23.2, "rev-vdW-DF2": -23.6, "PBE0-D3(BJ)": -22.5, "r²SCAN": -24.8}}, "r²SCAN+rVV10's_in_each_cell": {"25 °C": [-113.1, -20.1, -40.2, -59.8, -49.4], "200 °C": [-76.8, -17.9, -30.8, -43.1, -36.5], "400 °C": [-58.4, -16.8, -25.9, -34.6, -29.9], "900 °C": [-39.8, -15.6, -21.0, -26.1, -23.2]}}, "by_cell": {"cell 1": {"search": "The potential tried 71 windows and relaxed 4 hops among 17 sites, in 6,792 force calls. The path repeats after 11.7 Å. DFT was run at 1 of its 2 tops, and at 0 of rival paths.", "highest_top": {"energy_above_the_free_gas_eV": {"r²SCAN+rVV10": 5.79, "rev-vdW-DF2": 5.63, "PBE0-D3(BJ)": 5.59, "r²SCAN": 6.25}, "r²SCAN+rVV10": {"it_is": "a converged saddle", "zero-point_energy_above_the_free_gas's_eV": 0.02, "gas's_wavenumbers_per_cm": [180, 200], "nearest_contacts_Å": "Xe···O 2.57, Xe···O 2.62, Xe···Si 2.65, Xe···O 2.68, Xe···O 2.81, Xe···O 2.84", "gas's_Bader_charge": 0.09, "from_its_centre_to_the_untouched_film's_nearest_atom_Å": 1.78, "film's_largest_move_Å": "O 0.92", "film's_strain_energy_eV": 2.59, "film's_bonds_changed": "none", "film's_atoms_within_4_Å_of_that_centre": "O 1.15 0.90 -2.12; O -2.26 -0.84 -1.01; Si -0.29 -1.33 2.28; O 1.37 -1.33 1.89; O -1.80 2.01 0.79; O 2.82 0.34 0.04; Si 2.41 1.31 -1.20; C -2.32 -0.81 1.76; Si 2.77 -0.72 1.28; Si -0.08 1.81 -2.67; O -1.33 0.78 -2.94; Si -2.73 1.00 1.68; Si -3.00 -1.58 0.24; O -0.31 -3.29 -0.89; Si -2.68 0.27 -2.13; O -0.20 -0.19 3.48; Si -2.06 2.86 -0.57; O 2.22 2.78 -0.63; C -0.51 3.26 -1.50; Si 0.17 -3.88 0.55; C -0.50 -3.25 2.21; Si 1.00 3.81 -0.52"}}, "barrier_to_diffusion_eV": {"r²SCAN+rVV10": 6.22, "rev-vdW-DF2": 6.03, "PBE0-D3(BJ)": 6.06, "r²SCAN": 6.31}, "the_step_across_that_top_in_r²SCAN+rVV10": {"gas's_move_Å": 8.2, "film's_largest_move_Å": 0.1, "smallest_ring_found_that_the_gas_passes_through": "Si₆CO₅", "top_above_the_minima_on_its_two_sides,_at_the_relaxations'_settings_eV": [5.97, 5.97]}}, "cell 2": {"search": "The potential tried 62 windows and relaxed 7 hops among 11 sites, in 5,743 force calls. The path repeats after 11.6 Å. DFT was run at 1 of its 5 tops, and at 0 of rival paths.", "highest_top": {"energy_above_the_free_gas_eV": {"r²SCAN+rVV10": 0.33, "rev-vdW-DF2": 0.44, "PBE0-D3(BJ)": 0.23, "r²SCAN": 0.65}, "r²SCAN+rVV10": {"it_is": "the highest of a few structures that were relaxed across the path, as no saddle converged near the proposed one", "zero-point_energy_above_the_free_gas's_eV": 0.01, "gas's_wavenumbers_per_cm": [60, 110], "nearest_contacts_Å": "Xe···O 2.95, Xe···O 3.10, Xe···O 3.11, Xe···O 3.23, Xe···O 3.38, Xe···Si 3.57", "gas's_Bader_charge": 0.05, "from_its_centre_to_the_untouched_film's_nearest_atom_Å": 2.75, "film's_largest_move_Å": "O 0.24", "film's_strain_energy_eV": 0.14, "film's_bonds_changed": "none", "film's_atoms_within_4_Å_of_that_centre": "O 0.32 0.86 2.80; O -0.31 -1.19 -2.84; O -2.08 -2.09 -0.97; O 0.95 2.03 -2.33; O 3.07 0.68 -1.24; Si 1.93 0.74 2.91; Si -1.73 -1.88 -2.55; O 2.83 1.50 1.79; Si 2.50 2.07 -1.85; O 2.38 -0.82 2.95; Si -1.07 1.19 3.55"}}, "barrier_to_diffusion_eV": {"r²SCAN+rVV10": 0.72, "rev-vdW-DF2": 0.82, "PBE0-D3(BJ)": 0.67, "r²SCAN": 0.72}, "the_step_across_that_top_in_r²SCAN+rVV10": {"gas's_move_Å": 6.3, "film's_largest_move_Å": 0.0, "smallest_ring_found_that_the_gas_passes_through": "Si₁₂CO₁₁", "top_above_the_minima_on_its_two_sides,_at_the_relaxations'_settings_eV": [0.73, 0.7]}}, "cell 3": {"search": "The potential tried 71 windows and relaxed 6 hops among 15 sites, in 6,677 force calls. The path repeats after 11.5 Å. DFT was run at 1 of its 3 tops, and at 0 of rival paths.", "highest_top": {"energy_above_the_free_gas_eV": {"r²SCAN+rVV10": 1.5, "rev-vdW-DF2": 1.68, "PBE0-D3(BJ)": 1.36, "r²SCAN": 1.89}, "r²SCAN+rVV10": {"it_is": "a converged saddle", "zero-point_energy_above_the_free_gas's_eV": 0.02, "gas's_wavenumbers_per_cm": [110, 140], "nearest_contacts_Å": "Xe···O 2.73, Xe···O 2.87, Xe···O 2.91, Xe···O 3.15, Xe···O 3.21, Xe···O 3.35", "gas's_Bader_charge": 0.06, "from_its_centre_to_the_untouched_film's_nearest_atom_Å": 2.46, "film's_largest_move_Å": "O 0.46", "film's_strain_energy_eV": 0.65, "film's_bonds_changed": "none", "film's_atoms_within_4_Å_of_that_centre": "O -0.90 1.14 -2.31; O 0.63 1.21 2.53; O 1.23 -2.53 0.74; O 0.17 -2.74 -1.55; O -2.10 1.48 1.92; O 2.51 -0.69 2.12; Si 0.13 -3.35 -0.05; Si -0.82 1.79 2.89; Si 1.80 -2.14 2.15; O -2.90 2.00 -0.52; Si -2.25 1.99 -2.03; O 1.32 -0.01 -3.43; Si 2.02 0.56 3.04; Si -0.19 0.56 -3.65; O 0.51 -1.94 3.14; O -0.63 3.75 0.31; O -1.36 -3.52 0.56"}}, "barrier_to_diffusion_eV": {"r²SCAN+rVV10": 1.89, "rev-vdW-DF2": 2.04, "PBE0-D3(BJ)": 1.79, "r²SCAN": 1.94}, "the_step_across_that_top_in_r²SCAN+rVV10": {"gas's_move_Å": 6.7, "film's_largest_move_Å": 0.1, "smallest_ring_found_that_the_gas_passes_through": "Si₉O₉", "top_above_the_minima_on_its_two_sides,_at_the_relaxations'_settings_eV": [1.1, 1.84]}}, "cell 4": {"search": "The potential tried 71 windows and relaxed 5 hops among 10 sites, in 6,047 force calls. The path repeats after 11.8 Å. DFT was run at 1 of its 3 tops, and at 0 of rival paths.", "highest_top": {"energy_above_the_free_gas_eV": {"r²SCAN+rVV10": 2.65, "rev-vdW-DF2": 2.64, "PBE0-D3(BJ)": 2.53, "r²SCAN": 3.07}, "r²SCAN+rVV10": {"it_is": "a converged saddle", "zero-point_energy_above_the_free_gas's_eV": 0.02, "gas's_wavenumbers_per_cm": [120, 170], "nearest_contacts_Å": "Xe···O 2.70, Xe···O 2.80, Xe···O 2.93, Xe···O 2.95, Xe···O 3.02, Xe···O 3.04", "gas's_Bader_charge": 0.07, "from_its_centre_to_the_untouched_film's_nearest_atom_Å": 2.31, "film's_largest_move_Å": "O 0.50", "film's_strain_energy_eV": 1.03, "film's_bonds_changed": "none", "film's_atoms_within_4_Å_of_that_centre": "O 2.64 0.08 -0.59; O -2.03 0.28 1.91; O -0.63 2.83 0.41; O -0.67 -2.65 -1.12; O 1.23 -1.46 -2.34; O -2.92 0.20 -0.81; O 0.53 0.92 2.92; Si -0.36 -1.88 -2.53; Si 2.56 -1.34 -1.39; Si -3.14 0.62 0.72; Si -1.07 1.00 3.01; O -1.63 -0.84 -2.82; O 2.88 1.39 1.64; O 1.79 3.06 -0.60; O 2.88 -2.38 -0.14; Si 3.70 0.38 0.60; Si 0.66 3.79 0.30; Si -3.12 -0.21 -2.37; Si 2.12 1.21 3.10; Si -1.81 3.23 1.45"}}, "barrier_to_diffusion_eV": {"r²SCAN+rVV10": 3.07, "rev-vdW-DF2": 3.06, "PBE0-D3(BJ)": 3.02, "r²SCAN": 3.17}, "the_step_across_that_top_in_r²SCAN+rVV10": {"gas's_move_Å": 10.2, "film's_largest_move_Å": 0.0, "smallest_ring_found_that_the_gas_passes_through": "Si₇O₇", "top_above_the_minima_on_its_two_sides,_at_the_relaxations'_settings_eV": [2.94, 3.06]}}, "cell 5": {"search": "The potential tried 71 windows and relaxed 6 hops among 11 sites, in 6,598 force calls. The path repeats after 11.7 Å. DFT was run at 1 of its 2 tops, and at 0 of rival paths.", "highest_top": {"energy_above_the_free_gas_eV": {"r²SCAN+rVV10": 2.05, "rev-vdW-DF2": 2.15, "PBE0-D3(BJ)": 1.89, "r²SCAN": 2.42}, "r²SCAN+rVV10": {"it_is": "a converged saddle", "zero-point_energy_above_the_free_gas's_eV": 0.01, "gas's_wavenumbers_per_cm": [60, 160], "nearest_contacts_Å": "Xe···O 2.75, Xe···O 2.78, Xe···O 2.95, Xe···Si 3.12, Xe···Si 3.12, Xe···O 3.18", "gas's_Bader_charge": 0.07, "from_its_centre_to_the_untouched_film's_nearest_atom_Å": 2.0, "film's_largest_move_Å": "O 0.80", "film's_strain_energy_eV": 1.21, "film's_bonds_changed": "none", "film's_atoms_within_4_Å_of_that_centre": "O -2.21 1.07 1.22; O 1.07 -1.12 -2.31; O 2.84 -0.79 0.03; Si -1.42 0.96 2.60; Si 2.38 -1.46 -1.39; O 0.13 1.38 2.86; O -1.68 -0.56 3.09; O 1.92 -2.96 -0.96; O -3.22 1.22 -1.24; Si -3.32 1.74 0.28; O 2.17 -0.06 3.09"}}, "barrier_to_diffusion_eV": {"r²SCAN+rVV10": 2.47, "rev-vdW-DF2": 2.55, "PBE0-D3(BJ)": 2.36, "r²SCAN": 2.49}, "the_step_across_that_top_in_r²SCAN+rVV10": {"gas's_move_Å": 6.2, "film's_largest_move_Å": 0.2, "smallest_ring_found_that_the_gas_passes_through": "Si₁₀CO₉", "top_above_the_minima_on_its_two_sides,_at_the_relaxations'_settings_eV": [2.49, 2.5]}}}, "run_times": ["r²SCAN+rVV10 relaxation and vibrations of the free gas, in VASP (1 atoms): 48 s on 16 vCPUs (AMD EPYC).", "single points in r²SCAN+rVV10, then rev-vdW-DF2, then r²SCAN, then PBE0-D3(BJ), in VASP, 16 runs (1 to 117 atoms): 169 to 2,470 s each on 16 vCPUs (AMD EPYC, Intel Xeon).", "r²SCAN+rVV10 relaxation of the film alone, in VASP, 9 runs (116 atoms): 166 to 660 s each on 16 vCPUs (AMD EPYC, Intel Xeon).", "the search for sites and paths with the learned potential PET-MAD-S 1.6, 5 runs (117 atoms): 1,002 to 1,447 s each on 16 vCPUs (AMD EPYC).", "r²SCAN+rVV10 relaxation of the gas at a site, in VASP, 15 runs (117 atoms): 146 to 452 s each on 16 vCPUs (AMD EPYC, Intel Xeon).", "r²SCAN+rVV10 search for the saddle at a top, in VASP, 5 runs (117 atoms): 346 to 1,164 s each on 16 vCPUs (AMD EPYC, Intel Xeon).", "r²SCAN+rVV10 relaxations from both sides of the highest top, in VASP, 5 runs (117 atoms): 1,354 to 2,565 s each on 16 vCPUs (AMD EPYC, Intel Xeon).", "single points in r²SCAN+rVV10, in VASP, 10 runs (116 atoms): 271 to 451 s each on 16 vCPUs (AMD EPYC, Intel Xeon).", "r²SCAN+rVV10 vibrations of the gas in the held film, in VASP, 10 runs (117 atoms): 472 to 754 s each on 16 vCPUs (AMD EPYC, Intel Xeon)."]}